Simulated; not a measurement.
{"material": "amorphous Sc₀.₆Ti₀.₄O₁.₇ on Si", "family": "amorphous insulators on silicon, germanium and other cubic channels", "design": {"channel": "Si", "host": "Sc", "guest": "Ti", "share": 0.4, "nitrogen": 0}, "what": "one cell of amorphous Sc₀.₆Ti₀.₄O₁.₇", "formula": "Sc24Ti16O68", "method": "Quenched from the melt with the learned potential PET-MAD, which also gave the vibrations, and relaxed with its cell in r²SCAN (our DFT code). The gap with vibrations is from one snapshot, so its difference from the gap at rest is noisy. A gap is at Γ. It passes over one filled level for every 20 anions, and up to as many empty ones that are spread over fewer than ten atoms. The optical permittivity is from r²SCAN in VASP.", "check_against_measurements": {"summary": "This method failed its check, against internal photoemission from one group on 12 channels and photoemission from seven groups on silicon. Between channels, a change in the insulator's conduction edge over the channel's valence edge was 0.68 eV off (root mean square), where 0.5 was allowed and predicting no change gives 0.70. A change of insulator was 0.69 eV off for electrons, against 0.64, and 0.87 for holes, against 0.92. Without silica, both were about twice as far off as predicting no change. Against internal photoemission, the conduction edges of insulators other than silica lay 0.5 eV too low on silicon, on average, and 0.5 eV too high on germanium. Barriers for holes were 0.7 eV too high on average, and Al₂O₃'s and HfO₂'s on silicon 0.9 to 2.3 eV too high. Nine of the alloy channels weren't compared, SiGe among them. The channel's gap, which the barrier for electrons subtracts, is unchecked, as are the density, the permittivity and the bonds.", "properties": {}}, "caveats": ["By our own rule, a cell is partly crystallised if its cations' strongest Bragg peak is over half a perfect crystal's. Glassy ones have 0.15 to 0.4 of it, and some lie between.", "The hybrid's gaps of these glasses can miss those of real films by about 2 eV either way. Silica's is 9.9 eV against a measured 8.9 (Afanas'ev and Stesmans, 2000)."], "quench_ps": 14.1, "partly_crystallised": false, "density_g_cm3": 3.611, "optical_permittivity_zz": 4.497, "gap_ev": {"r2scan": 3.47, "hse06": 4.664, "dielectric_dependent_pbe0": 5.169, "dielectric_dependent_pbe0_with_vibrations": 5.056}, "cations": {"Sc": {"anions_around": 6.083, "median_bond_angstrom": 2.127}, "Ti": {"anions_around": 5.625, "median_bond_angstrom": 1.925}}, "largest_force_left_ev_angstrom": 0.041, "structure_from_learned_potential": {"lattice_angstrom": [[11.066, 0.0, 0.0], [0.0, 11.066, 0.0], [0.0, 0.0, 11.066]], "sites_fractional": [["Sc", 0.2421, 0.0356, 0.06], ["O", 0.8144, 0.8173, 0.7456], ["O", 0.2756, 0.3485, 0.4933], ["Sc", 0.9481, 0.7123, 0.8023], ["Ti", 0.3472, 0.1341, 0.8061], ["O", 0.0831, 0.3529, 0.9938], ["O", 0.0139, 0.315, 0.7205], ["Ti", 0.1706, 0.4583, 0.4012], ["O", 0.2216, 0.5144, 0.6995], ["O", 0.3409, 0.9267, 0.1683], ["O", 0.0651, 0.5775, 0.8632], ["O", 0.1638, 0.3583, 0.2778], ["O", 0.0643, 0.5904, 0.3446], ["O", 0.1774, 0.0751, 0.8847], ["Ti", 0.9413, 0.0103, 0.5561], ["Sc", 0.1629, 0.9218, 0.7972], ["Ti", 0.3367, 0.7593, 0.3724], ["O", 0.0387, 0.9206, 0.4407], ["Sc", 0.4217, 0.835, 0.7891], ["Sc", 0.3104, 0.2297, 0.3424], ["O", 0.0115, 0.8628, 0.9031], ["Sc", 0.2468, 0.5964, 0.9059], ["Sc", 0.9653, 0.5074, 0.0041], ["Ti", 0.4979, 0.2195, 0.0183], ["O", 0.6751, 0.7476, 0.5556], ["O", 0.0118, 0.6609, 0.1278], ["O", 0.5956, 0.8592, 0.7823], ["Ti", 0.8964, 0.5797, 0.2686], ["O", 0.7802, 0.0466, 0.696], ["O", 0.9004, 0.4505, 0.1689], ["O", 0.6675, 0.5223, 0.5734], ["O", 0.4411, 0.205, 0.658], ["Sc", 0.8207, 0.6363, 0.5466], ["Sc", 0.4231, 0.4915, 0.2284], ["O", 0.2175, 0.136, 0.2107], ["Ti", 0.3851, 0.8112, 0.0636], ["O", 0.8642, 0.5476, 0.7139], ["O", 0.0944, 0.9409, 0.1304], ["O", 0.2249, 0.7082, 0.505], ["Ti", 0.8063, 0.9018, 0.3276], ["Sc", 0.6976, 0.7692, 0.9062], ["O", 0.3492, 0.9244, 0.936], ["Sc", 0.357, 0.3771, 0.6685], ["Sc", 0.0694, 0.2297, 0.864], ["Ti", 0.5038, 0.5259, 0.9364], ["Ti", 0.5446, 0.626, 0.5258], ["O", 0.5059, 0.1434, 0.8711], ["Sc", 0.1903, 0.6417, 0.1872], ["O", 0.3298, 0.9146, 0.42], ["O", 0.7617, 0.9413, 0.9502], ["Ti", 0.9952, 0.827, 0.0735], ["Sc", 0.1833, 0.9819, 0.3223], ["Sc", 0.6835, 0.9635, 0.1138], ["O", 0.2716, 0.505, 0.0828], ["Sc", 0.1175, 0.2475, 0.5704], ["O", 0.5731, 0.815, 0.0643], ["O", 0.2349, 0.2475, 0.7406], ["O", 0.6885, 0.3238, 0.7386], ["O", 0.6336, 0.5774, 0.8471], ["O", 0.3261, 0.9919, 0.7102], ["O", 0.6679, 0.2431, 0.4822], ["O", 0.3988, 0.318, 0.1947], ["O", 0.8912, 0.7408, 0.3792], ["O", 0.5764, 0.362, 0.9911], ["O", 0.2241, 0.7361, 0.0319], ["O", 0.5473, 0.5516, 0.104], ["O", 0.8637, 0.8711, 0.1597], ["O", 0.9273, 0.1217, 0.8953], ["O", 0.5688, 0.003, 0.5872], ["O", 0.8405, 0.5106, 0.4118], ["Ti", 0.2995, 0.6505, 0.6362], ["O", 0.4959, 0.7381, 0.4025], ["O", 0.4603, 0.1397, 0.3843], ["Ti", 0.8724, 0.9905, 0.8318], ["Ti", 0.6833, 0.8955, 0.6391], ["O", 0.4427, 0.7383, 0.6346], ["O", 0.5539, 0.5308, 0.3647], ["O", 0.173, 0.7897, 0.3018], ["O", 0.8003, 0.9392, 0.4945], ["O", 0.8521, 0.6783, 0.9469], ["O", 0.8133, 0.4255, 0.9454], ["O", 0.3263, 0.2035, 0.9908], ["O", 0.5771, 0.1165, 0.1219], ["O", 0.0577, 0.4169, 0.5177], ["O", 0.7648, 0.0545, 0.2714], ["O", 0.0029, 0.6859, 0.5904], ["Sc", 0.6339, 0.1772, 0.6464], ["Sc", 0.688, 0.4128, 0.4219], ["O", 0.4195, 0.5279, 0.5845], ["O", 0.3863, 0.4528, 0.8518], ["O", 0.6714, 0.3363, 0.2513], ["O", 0.6618, 0.8553, 0.2828], ["Sc", 0.2258, 0.3259, 0.1042], ["O", 0.0197, 0.9743, 0.6996], ["Sc", 0.5856, 0.6991, 0.2327], ["Sc", 0.0391, 0.4852, 0.6846], ["Ti", 0.7458, 0.457, 0.7976], ["Sc", 0.7124, 0.4428, 0.1142], ["O", 0.7466, 0.6153, 0.2041], ["O", 0.4248, 0.6806, 0.9197], ["O", 0.391, 0.7011, 0.2042], ["O", 0.2936, 0.5624, 0.3402], ["Sc", 0.3952, 0.0498, 0.5296], ["O", 0.2221, 0.1173, 0.465], ["O", 0.9707, 0.1563, 0.5138], ["Ti", 0.0538, 0.7442, 0.4375], ["Sc", 0.6262, 0.1701, 0.3117], ["O", 0.2429, 0.749, 0.7679]]}, "structure_after_r2scan": {"lattice_angstrom": [[11.178, 0.174, 0.138], [0.174, 11.146, -0.01], [0.138, -0.01, 10.828]], "sites_fractional": [["Sc", 0.255, 0.0417, 0.0613], ["O", 0.8146, 0.8159, 0.7451], ["O", 0.2781, 0.3486, 0.4904], ["Sc", 0.9512, 0.7135, 0.802], ["Ti", 0.3466, 0.1416, 0.8001], ["O", 0.085, 0.3536, 0.9942], ["O", 0.0109, 0.3136, 0.7256], ["Ti", 0.171, 0.4579, 0.4038], ["O", 0.2186, 0.5171, 0.688], ["O", 0.3437, 0.9231, 0.1763], ["O", 0.0673, 0.577, 0.8614], ["O", 0.1656, 0.3651, 0.2738], ["O", 0.0649, 0.5906, 0.3502], ["O", 0.177, 0.0795, 0.8899], ["Ti", 0.936, 0.0116, 0.5628], ["Sc", 0.1629, 0.9251, 0.8043], ["Ti", 0.3313, 0.7643, 0.3641], ["O", 0.0376, 0.9203, 0.4456], ["Sc", 0.4212, 0.8345, 0.7871], ["Sc", 0.3149, 0.2304, 0.3398], ["O", 0.0121, 0.8594, 0.9118], ["Sc", 0.2443, 0.5995, 0.9057], ["Sc", 0.9624, 0.5084, 0.0016], ["Ti", 0.4999, 0.2243, 0.0112], ["O", 0.6726, 0.7523, 0.5506], ["O", 0.013, 0.6461, 0.1283], ["O", 0.5933, 0.8542, 0.7831], ["Ti", 0.8971, 0.5778, 0.2653], ["O", 0.7788, 0.0447, 0.7028], ["O", 0.8981, 0.4455, 0.1693], ["O", 0.6662, 0.5287, 0.5766], ["O", 0.4371, 0.2076, 0.6531], ["Sc", 0.8193, 0.6371, 0.5474], ["Sc", 0.4289, 0.4905, 0.2317], ["O", 0.2242, 0.1429, 0.2114], ["Ti", 0.3858, 0.8077, 0.066], ["O", 0.8643, 0.5443, 0.711], ["O", 0.1093, 0.9592, 0.132], ["O", 0.2234, 0.7168, 0.5034], ["Ti", 0.8122, 0.8984, 0.3218], ["Sc", 0.7002, 0.7649, 0.9046], ["O", 0.3416, 0.9177, 0.9376], ["Sc", 0.3545, 0.3815, 0.6623], ["Sc", 0.0598, 0.2265, 0.8715], ["Ti", 0.5013, 0.5259, 0.934], ["Ti", 0.5434, 0.6306, 0.5237], ["O", 0.5111, 0.1464, 0.8601], ["Sc", 0.1871, 0.6303, 0.1919], ["O", 0.321, 0.916, 0.4223], ["O", 0.7607, 0.932, 0.9603], ["Ti", 0.0356, 0.8273, 0.0831], ["Sc", 0.1794, 0.9882, 0.3246], ["Sc", 0.6663, 0.964, 0.1162], ["O", 0.2754, 0.5063, 0.0757], ["Sc", 0.1162, 0.2443, 0.5715], ["O", 0.5639, 0.813, 0.0627], ["O", 0.2324, 0.2514, 0.7391], ["O", 0.6886, 0.3257, 0.7343], ["O", 0.6307, 0.578, 0.8463], ["O", 0.3274, 0.9948, 0.7111], ["O", 0.6623, 0.2435, 0.4854], ["O", 0.4022, 0.3199, 0.1897], ["O", 0.8897, 0.7381, 0.3874], ["O", 0.5757, 0.3642, 0.9847], ["O", 0.2066, 0.7415, 0.0395], ["O", 0.5505, 0.5511, 0.1033], ["O", 0.9029, 0.8638, 0.1774], ["O", 0.9196, 0.1192, 0.906], ["O", 0.5691, 0.0044, 0.5897], ["O", 0.8414, 0.5089, 0.4132], ["Ti", 0.2972, 0.6527, 0.6328], ["O", 0.4896, 0.7424, 0.3964], ["O", 0.4621, 0.1362, 0.3808], ["Ti", 0.8709, 0.9894, 0.8409], ["Ti", 0.6848, 0.8956, 0.6385], ["O", 0.4399, 0.7376, 0.6329], ["O", 0.5583, 0.534, 0.3641], ["O", 0.1665, 0.7895, 0.2951], ["O", 0.8015, 0.9426, 0.4932], ["O", 0.8474, 0.6643, 0.9391], ["O", 0.8146, 0.4208, 0.9421], ["O", 0.3317, 0.2066, 0.9833], ["O", 0.5703, 0.1199, 0.119], ["O", 0.0571, 0.4102, 0.5182], ["O", 0.7565, 0.0483, 0.2616], ["O", 0.0029, 0.6843, 0.5957], ["Sc", 0.6277, 0.1764, 0.6564], ["Sc", 0.6913, 0.4126, 0.4267], ["O", 0.4205, 0.5306, 0.5799], ["O", 0.386, 0.4584, 0.8438], ["O", 0.671, 0.3374, 0.2526], ["O", 0.674, 0.8452, 0.2697], ["Sc", 0.2292, 0.3304, 0.0991], ["O", 0.0164, 0.9744, 0.7085], ["Sc", 0.5864, 0.6965, 0.2296], ["Sc", 0.0379, 0.4823, 0.6873], ["Ti", 0.7455, 0.4564, 0.7948], ["Sc", 0.7149, 0.4419, 0.1125], ["O", 0.7476, 0.6124, 0.2014], ["O", 0.4169, 0.6806, 0.9232], ["O", 0.387, 0.6938, 0.1992], ["O", 0.2935, 0.5601, 0.3421], ["Sc", 0.3971, 0.0459, 0.5269], ["O", 0.2238, 0.1201, 0.4649], ["O", 0.972, 0.1537, 0.518], ["Ti", 0.0503, 0.7448, 0.4401], ["Sc", 0.6272, 0.1735, 0.3137], ["O", 0.2408, 0.7508, 0.7689]]}, "run_times": ["r²SCAN and HSE06 on the channel's crystal in our DFT code (8 atoms): 26 s on 16 vCPUs (Intel Xeon).", "melt, quench and vibrations of the glass with PET-MAD, 6 runs (108 atoms): 1,281 to 2,616 s each on 4 vCPUs (AMD EPYC, Intel Xeon).", "r²SCAN relaxation of the glass in our DFT code, 6 runs (108 atoms): 129 to 663 s each on 16 vCPUs (AMD EPYC, Intel Xeon).", "levels of the glass in our DFT code, once with HSE06 and twice with dielectric-dependent PBE0, 6 runs (108 atoms): 391 to 522 s each on 16 vCPUs (AMD EPYC, Intel Xeon).", "melt and quench of the insulator on the channel with PET-MAD, 10 runs (220 atoms): 527 to 1,508 s each on 16 vCPUs (AMD EPYC, Intel Xeon).", "r²SCAN relaxation of the stack in our DFT code, 10 runs (220 atoms): 136 to 450 s each on 16 vCPUs (AMD EPYC, Intel Xeon)."]}